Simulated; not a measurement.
{"fragment": "Rh(CH2CHCH2)(CO)", "formula": "RhC4H5O", "covered_by": "AlCl*, 5 in the cell, or 4.9 a nm²", "face": "RhAl(110)", "about": "Part of a network of reactions for the thermal atomic layer deposition of RhAl on itself. The slab was cut from the crystal at rev-vdW-DF2's lattice (a = 2.990 Å), and is 6.4 Å thick, with its lowest 50% of atoms held and Al and Rh outermost. In rev-vdW-DF2 it had the lowest surface energy of 8 endings of 5 low-index faces that aren't polar, each in its smallest cell, at chemical potentials midway between those of the film's equilibria with its two neighbouring solids. In rev-vdW-DF2's tests of this slab with Cl, CO and an adatom, a finer k-mesh than the energies' moved an energy of adsorption by up to 0.04 eV (2.3%), a wider cell (where the site was the same) by 0.009 eV (0.5%), and more held layers by 0.06 eV (3.7%), where the percentages are of those energies' mean size.", "method": "Plane-wave PAW DFT in our DFT code. rev-vdW-DF2 made the structures and vibrations, from starts that learned potentials proposed, and r²SCAN+rVV10, optB88-vdW and RPBE are single points on those structures. optB88-vdW is close kin to rev-vdW-DF2, so their agreement shows little. RPBE has no dispersion, so it binds large fragments too weakly, to the slab and to each other. A star marks what is adsorbed. Energies are electronic, with no zero-point energy unless they say so. PET-MAD ran with D3 dispersion. The slab is Al32Rh32, with its lowest 32 atoms held, in a cell of 1.01 nm² by 25 Å, with a dipole correction. Its k-mesh is 2×2 shifted for structures and 3×3 for energies, which are extrapolated from a Gaussian smearing of 0.2 eV. Each energy had a search for lower electronic states. rev-vdW-DF2's also tested for a magnet, and the other methods have spin only where it found one. In a bond or a structure the slab's atoms are marked (s) and the layer's (l), and z is from the slab's highest atom under the layer alone. Atoms count as bonded within 1.22 times the sum of their covalent radii plus 0.1 Å, and hollows of different stacking aren't told apart. Wavenumbers are with the slab held still, so by the reduced mass the stretch of a bond to one of its atoms is too low, by up to about half where that atom is much the lighter. The layer is held still too, so the stretch of a heavy atom's bond to one of its light atoms can be several times too low. The layer's copies are spectators, and whatever the equation names is added to them. Every structure has that same count, which stay whole on the slab but are arranged anew, and its energy is taken against the layer alone, as its own search arranged it, which needn't be the lowest way. What is added can squeeze the spectators into the rest of a small cell, which can cost more than on a wide face at this coverage. Only a metal atom that is added, bare or in a complex, may bond to spectators, and not if one of its ligands is their like. Any other bond to one counts as another species, and so as another step. Whether such a layer would form, or last at a process's temperature, isn't tested here.", "the_layer_alone_in_rev-vdW-DF2": {"copies_by_their_bonds": {"Al to 2 Al and 2 Rh": 5}, "contacts_of_bonding_length_between_copies": {"Al–Cl": 1, "Al–Al": 1}}, "known_errors": ["Against 9 binding energies of H, O and small molecules on Ru, Rh and Ir, derived from measurements, the mean absolute error was 0.33 eV (29% of the mean size) in rev-vdW-DF2, 0.49 (43%) in r²SCAN+rVV10, 0.33 (29%) in optB88-vdW and 0.29 (25%) in RPBE. In rev-vdW-DF2, all of them were too strong. RPBE's error is mostly that of NH₃ and two alkanes, which it binds too weakly or not at all. In rev-vdW-DF2, 7 differences between them of over 0.2 eV (0.61 on average) were 25% off, and 100% had the right sign. So rev-vdW-DF2 missed our pass mark (0.2 eV and 25%, with differences under 50% off and 85% right in sign). Trends between faces are barely tested. No measured case had a halogen, a precursor or a large ligand, or was on Mo or a compound.", "In all 26 whole reactions that were checked against tabulated enthalpies (of metal halides, carbonyls and RuO₄), all four methods put the way from the gaseous precursor to the film too far uphill, by a mean 1.6 to 1.9 eV a molecule (47% to 57% of the mean size). Their spread doesn't show this error, and how it's shared among the steps is unknown.", "That check is of clean faces. Among spectators only two values were checked, water's binding among O on Ru and CO's barrier to burning among O on Rh (with 0.44 of a layer, against the measured 0.5), and the mean absolute error was 0.18 eV (20% of the mean size) in rev-vdW-DF2, 0.33 (37%) in r²SCAN+rVV10, 0.18 (21%) in optB88-vdW and 0.27 (30%) in RPBE. These are too few for a pass.", "A lower arrangement may exist. A fragment that is no step's reactant has seldom had such a start.", "Of 161 random states and tops on covered faces, a search twice as long from another seed found one lower by over 0.1 eV for 29 (18%), by 1.12 eV at most, and only a higher one for 25. It found one for 1 of the 2 that had none.", "In 14 random cases with no spin in the narrower cells, VASP's r²SCAN+rVV10 gave the saddles' heights over their two ends within 0.008 eV of this program's on average (1.0% of their mean size), and 0.04 eV at worst."], "search": "The learned potential PET-MAD relaxed 72 starts, and then 48 changes to the lowest. Some were set aside, as it bonded to a spectator (25 starts); a spectator broke up (10 starts). Another learned potential relaxed the lowest again. DFT relaxed 4 of the proposed structures.", "reaction": "Rh(solid) + 4 CH4(g) + H2O(g) → Rh(CH2CHCH2)(CO)* + 6.5 H2(g)", "its_energy_eV": {"covered": {"rev-vdW-DF2": 3.14, "r²SCAN+rVV10": 3.59, "optB88-vdW": 2.96, "RPBE": 4.87, "range": "1.91 eV, 52% of their mean size (0.63 eV without RPBE)", "signs": "agree"}, "clean": {"rev-vdW-DF2": 3.44, "r²SCAN+rVV10": 3.82, "optB88-vdW": 3.31, "RPBE": 4.54}}, "rise_from_the_clean_face_eV": {"rev-vdW-DF2": -0.3, "r²SCAN+rVV10": -0.23, "optB88-vdW": -0.35, "RPBE": 0.33, "range": "0.68 eV, 225% of their mean size (0.12 eV without RPBE)", "signs": "differ, but only by RPBE's"}, "in_rev-vdW-DF2": {"bonded": "Rh to 2 Al and 2 Rh; C to 1 Rh; Rh to a spectator's Al (×2)", "bonded_on_the_clean_face": "Rh to 2 Al and 2 Rh; C to 1 Rh", "bonds_to_the_slab_Å": {"Rh1–Al(s)": [2.54, 2.55], "Rh1–Rh(s)": [2.99, 3.08], "C2–Rh(s)": [2.2]}, "own_bonds_Å": {"Rh1–C5": 2.5, "C2–C5": 1.48, "Rh1–C7": 2.32, "C5–C7": 1.39, "Rh1–C10": 1.9, "C10–O11": 1.15}, "bader_charge_e": -1.53, "bader_charges_e": {"Rh1": -1.21, "C2": -0.14, "C5": -0.05, "C7": -0.1, "C10": 0.92, "O11": -1.11}, "work_function_eV": {"the_layer_alone": 5.34, "with_it": 5.19}, "wavenumbers_cm-1": "59 83 100 110 130 146 155 163 251 310 353 375 422 455 504 624 752 896 934 964 1001 1054 1200 1250 1360 1404 1492 1982 2938 2992 3040 3048 3130", "to_the_nearest_spectators_Å": ["Rh1–Al(l) 2.51", "Rh1–Al(l) 2.53", "H9–Cl(l) 2.63"], "structure_Å": "Rh1 0.00 0.00 1.92; C2 3.10 1.53 2.02; H3 4.14 1.45 2.35; H4 2.74 2.53 2.31; C5 2.32 0.48 2.70; H6 2.77 -0.52 2.65; C7 1.36 0.69 3.68; H8 1.17 -0.08 4.42; H9 1.10 1.71 3.97; C10 -1.22 -0.52 3.28; O11 -1.91 -0.71 4.19; Al(s) 0.85 1.22 -0.14; Al(s) -1.07 -1.23 -0.04; Rh(s) -1.81 1.21 -0.24; Rh(s) 1.60 -1.26 -0.26; Rh(s) 3.41 1.23 -0.14; Al(l) 0.78 -2.38 1.79; Al(l) -1.09 2.28 1.82; Cl(l) 1.29 4.33 3.82"}, "doubts": ["Some of these results are doubtful; see the notes after them."], "notes_on_the_results": {"doubts": ["In rev-vdW-DF2 1 of 4 starts of Rh(CH2CHCH2)(CO)* didn't stay as they were. The lowest of those bonded to a spectator, or changed or pushed off one, 0.31 eV below the given state, which may be short-lived."]}, "run_times": ["a search for a fragment's layers with the learned potential PET-MAD (86 atoms): 1,918 s on 16 vCPUs (AMD EPYC).", "anneals by molecular dynamics, and relaxations with a learned potential, and not DFT (74 atoms): 117 s on one shared H100.", "relaxations with a learned potential, and not DFT, 2 runs (74 to 85 atoms): 1 s each on one shared H100.", "rev-vdW-DF2 relaxation of a slab in our DFT code, 9 runs (74 to 85 atoms): 54 to 178 s each on 16 vCPUs (AMD EPYC, Intel Xeon).", "rev-vdW-DF2 single point on a slab in our DFT code, with a search for lower electronic states, 3 runs (74 to 85 atoms): 17 to 606 s each on 16 vCPUs (AMD EPYC, Intel Xeon).", "a search for a fragment's poses with the learned potential PET-MAD (75 atoms): 526 s on 16 vCPUs (Intel Xeon).", "a search for a fragment's poses among spectators with the learned potential PET-MAD (85 atoms): 457 s on 16 vCPUs (AMD EPYC).", "r²SCAN+rVV10 single point on a slab in our DFT code, with a search for lower electronic states, 2 runs (74 to 85 atoms): 108 to 121 s each on 16 vCPUs (AMD EPYC).", "optB88-vdW single point on a slab in our DFT code, with a search for lower electronic states, 2 runs (74 to 85 atoms): 44 to 110 s each on 16 vCPUs (AMD EPYC, Intel Xeon).", "RPBE single point on a slab in our DFT code, with a search for lower electronic states, 2 runs (74 to 85 atoms): 38 to 66 s each on 16 vCPUs (AMD EPYC).", "rev-vdW-DF2 force constants of an adsorbate by finite differences in our DFT code, 2 runs (85 atoms): 679 to 778 s each on 16 vCPUs (AMD EPYC)."]}